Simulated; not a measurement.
{"formula": "Pd5BiAs", "space_group": "P4/mmm", "property": "relaxed structure and formation energy", "method": {"name": "r²SCAN", "program": "dft", "known_error": "On compounds other than oxides and halides in our tests, it missed measured formation enthalpies by 0.06 eV per atom and volumes by 1.6% on average. Its competing phases and elements may have used one too. Put on one zero, their energies agreed within 0.13 meV per atom in nine of ten, but about one magnetic run in fifty ended in another state."}, "notes": ["A learned potential took the relaxation's first steps, and DFT finished it. No distortion of lower symmetry was looked for, except any that an order of spins or orbitals brings, so the crystal may be unstable against one.", "The values with spin–orbit coupling rest on a further run, with no atom moved. All the others leave it out. In our tests on four compounds of Pb, formation energies lay 0.12 eV per atom below measured enthalpies on average without the coupling, and 0.03 below with it.", "The hull is built from a list of measured and predicted phases of these elements, in the same method. Most of those were relaxed by a learned potential and then loosely by DFT, which in a few left the potential's cell as it was.", "In our tests the cohesive energies of 22 transition metals missed by 0.4 eV per atom on average, and a compound carries its elements' errors in proportion.", "Without spin–orbit coupling, which lowers free atoms of Tl, Pb, Bi and Po, the cohesive energy is too high.", "The states at the Fermi level are averaged over about 0.1 eV.", "A label such as Pd1 counts that element's sites, in the structure's order.", "The formation energy is relative to fcc Pd (ferromagnetic in r²SCAN, unlike the real metal; the moments lower that metal by about 10 meV per Pd atom), rhombohedral Bi and black As (not its usual form).", "Our list of phases has no other structure of this formula, so none was compared."], "values": {"formation_energy_eV_per_atom": -0.325, "energy_above_hull_meV_per_atom": 2, "cohesive_energy_eV_per_atom": 3.99, "band_gap_eV": 0.0, "states_at_fermi_level_per_eV_per_atom": 0.65, "unenhanced_sommerfeld_coefficient_mJ_per_K2_per_mol_of_atoms": 1.53, "density_g_per_cm3": 11.35, "volume_Å3_per_atom": 17.05, "magnetic_order": "none", "formation_energy_with_spin_orbit_eV_per_atom": -0.293, "band_gap_with_spin_orbit_eV": 0.0, "states_at_fermi_level_with_spin_orbit_per_eV_per_atom": 0.58, "dimensions_of_bonding": 3, "is_polar": false, "nearest_neighbours_Å": {"Pd–As": 2.5, "Pd–Bi": 2.88}, "neighbours": {"Pd1": "4 Bi at 2.88 Å and 8 Pd at 2.96 Å [cuboctahedron]", "Pd2": "2 As at 2.50 Å (109° apart), 7 Pd (4 at 2.88, 1 at 2.92 and 2 at 2.96 Å) and 2 Bi at 2.96 Å", "Bi": "12 Pd (4 at 2.88 and 8 at 2.96 Å) [cuboctahedron]", "As": "8 Pd at 2.50 Å [AsPd₈ cube]"}, "lowest_mixture_of_other_formulas": [{"formula": "Pd8BiAs2", "space_group": "P-1", "share_of_atoms": 0.786, "formation_energy_eV_per_atom": -0.344, "structure_is_from": "Alexandria"}, {"formula": "Pd5Bi2", "space_group": "C2/m", "share_of_atoms": 0.167, "formation_energy_eV_per_atom": -0.256, "structure_is_from": "the Materials Project"}, {"formula": "PdBi", "space_group": "P6_3/mmc", "share_of_atoms": 0.048, "formation_energy_eV_per_atom": -0.298, "structure_is_from": "the Materials Project"}], "energy_above_that_mixture_meV_per_atom": 2}, "structure": {"cell": {"a": 4.069, "c": 7.208}, "sites": [["Pd", "1a", 0, 0, 0], ["Pd", "4i", 0, 0.5, 0.2974], ["Bi", "1c", 0.5, 0.5, 0], ["As", "1b", 0, 0, 0.5]], "relaxed_in": "r²SCAN", "before_relaxation": {"source": "a calculated one, made by putting other elements into a structure from the Materials Project or the Crystallography Open Database and relaxing it with the learned potential PET-OMat", "space_group": "P4/mmm", "cell": {"a": 4.099, "c": 7.279}, "sites": [["Pd", "1a", 0, 0, 0], ["Pd", "4i", 0, 0.5, 0.2976], ["Bi", "1c", 0.5, 0.5, 0], ["As", "1b", 0, 0, 0.5]]}}, "notes_on_the_results": {"notes": ["The relaxed crystal is itself among the listed phases, one built by analogy with a form of Pd₅SnP.", "No lower state came from starting with parallel spins."]}, "run_times": {"relaxation_and_ground_state": ["The learned potential PET-MAD, first guess at the structure, which DFT may not use (7 atoms): 9 s on 4 vCPUs (AMD EPYC).", "r²SCAN single point, 5 runs (7 atoms): from 7 s (72 k-points, spin-polarised) to 16 s (720 k-points) on 4 vCPUs (AMD EPYC), summing to 57 s.", "r²SCAN relaxation (7 atoms, 405 k-points, 6 steps): 16 s on 4 vCPUs (AMD EPYC).", "r²SCAN relaxation (7 atoms, 720 k-points, 4 steps): 9 s on 16 vCPUs (AMD EPYC).", "r²SCAN single point with band energies (7 atoms, 384 k-points, bands at 186 k-points): 19 s on 4 vCPUs (AMD EPYC).", "r²SCAN single point with density of states (7 atoms, 144 k-points, 1,152-point k-mesh for the density of states): 14 s on 4 vCPUs (AMD EPYC).", "r²SCAN+SOC single point with density of states (7 atoms, 144 k-points, 1,152-point k-mesh for the density of states): 16 s on 16 vCPUs (AMD EPYC).", "Together these used 14 vCPU-minutes."]}}